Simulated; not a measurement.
{"formula": "C15H16BrNO4", "space_group": "P2_1", "property": "band gap", "method": {"name": "HSE06, without phonons or spin–orbit coupling, but for the values that name the coupling", "program": "dft", "known_error": "In our tests on crystals of molecules or rare-gas atoms, HSE06's gap was 2 to 4.6 eV narrower than our G₀W₀'s and 3.8 narrower than one measured band gap, though 0.3 above one edge of absorption."}, "notes": ["Coordinates of k are in the reciprocal axes of the conventional cell."], "structure": {"cell": {"a": 5.278, "b": 10.497, "c": 12.981, "beta": 99.67}, "sites": [["C", "2a", 0.0099, 0.0002, 0.4034], ["C", "2a", 0.0002, 0.4189, 0.501], ["C", "2a", 0.0774, -0.0001, 0.5977], ["C", "2a", 0.086, 0.5132, 0.8425], ["C", "2a", 0.0873, 0.3591, 0.2657], ["C", "2a", 0.1449, 0.9218, 0.6996], ["C", "2a", 0.1252, 0.5797, 0.9364], ["C", "2a", 0.1159, 0.6067, 0.4018], ["C", "2a", 0.2514, 0.5322, 0.7714], ["C", "2a", 0.2673, 0.3569, 0.5236], ["C", "2a", 0.2949, 0.9993, 0.7892], ["C", "2a", 0.3288, 0.6651, 0.9561], ["C", "2a", 0.3688, 0.3877, 0.6361], ["C", "2a", 0.4597, 0.6146, 0.7928], ["C", "2a", 0.4989, 0.6816, 0.8863], ["H", "2a", -0.0035, 0.5665, 0.9923], ["H", "2a", 0.0738, 0.9478, 0.1758], ["H", "2a", 0.0233, 0.303, 0.1952], ["H", "2a", 0.1471, 0.845, 0.4994], ["H", "2a", 0.17, 0.0653, 0.8218], ["H", "2a", 0.1882, 0.2945, 0.3242], ["H", "2a", 0.2179, 0.7433, 0.3226], ["H", "2a", 0.2557, 0.0487, 0.5868], ["H", "2a", 0.2214, 0.4313, 0.2465], ["H", "2a", 0.272, 0.8458, 0.6801], ["H", "2a", 0.2701, 0.2545, 0.51], ["H", "2a", 0.3832, 0.9357, 0.8517], ["H", "2a", 0.3421, 0.2476, 0.096], ["H", "2a", 0.4008, 0.3998, 0.4777], ["H", "2a", 0.4468, 0.056, 0.7639], ["H", "2a", 0.4119, 0.1264, 0.2635], ["O", "2a", 0.076, 0.6792, 0.317], ["O", "2a", 0.1708, 0.0782, 0.3919], ["O", "2a", 0.2883, 0.6277, 0.475], ["O", "2a", 0.4324, 0.8507, 0.3099], ["N", "2a", 0.2017, 0.4699, 0.6727], ["Br", "2a", 0.3726, 0.7654, 0.0792]], "relaxed_in": "r²SCAN+rVV10", "starting_structure": "a measured one from the Crystallography Open Database"}, "values": {"band_gap_eV": 4.87, "gap_type": "indirect", "valence_top_at": "zone-boundary point k = (0, 0, 0.5)", "conduction_bottom_at": "zone-boundary point k = (0.5, 0, 0)", "least_direct_gap_eV": 4.93, "least_direct_gap_at": "zone-boundary point k = (0.5, 0, 0)", "band_gap_with_spin_orbit_eV": 4.86}, "ground_state": {"method": "r²SCAN+rVV10", "program": "dft", "energy_above_hull_meV_per_atom": 192, "band_gap_eV": 3.99, "magnetic_order": "none"}, "notes_on_the_results": {"notes": ["The gap with spin–orbit coupling is HSE06's, less the 0.01 eV that the coupling takes from the gap in r²SCAN on this structure."]}, "run_times": {"this_property": ["HSE06 single point with band energies (74 atoms, 8 k-points, bands at 4 k-points): 39 s on 32 vCPUs (Intel Xeon).", "r²SCAN single point, 2 runs (74 atoms): 16 s (16 k-points) and 41 s (56 k-points) on 16 vCPUs (Intel Xeon).", "r²SCAN single point with band energies, 2 runs (74 atoms, 16 k-points): 39 s (bands at 21 k-points) and 95 s (bands at 55 k-points) on 16 vCPUs (Intel Xeon).", "r²SCAN+SOC single point with band energies (74 atoms, 16 k-points, with a search for the band edges over many further k-points): 5.2 min on 16 vCPUs (Intel Xeon).", "Together these used 2.6 vCPU-hours.", "Of these, the runs added for a study of the band edges with spin–orbit coupling (methods run: r²SCAN, r²SCAN+SOC) used 2.2 vCPU-hours.", "A calculation may also rest on runs that weren't added for it."]}}